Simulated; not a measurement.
{"formula": "Ca2AuBi", "space_group": "P4/mmm", "property": "band gap", "method": {"name": "HSE06, without phonons or spin–orbit coupling, but for the values that name the coupling", "program": "dft", "known_error": "In our tests HSE06 closed several narrow gaps, of up to 0.3 eV, and an optical one of 0.75 eV. A zero can also be false where the real crystal has a lower symmetry."}, "structure": {"cell": {"a": 5.3, "c": 3.791}, "sites": [["Ca", "2e", 0, 0.5, 0.5], ["Au", "1a", 0, 0, 0], ["Bi", "1c", 0.5, 0.5, 0]], "relaxed_in": "r²SCAN+rVV10", "starting_structure": "a calculated one from the Open Quantum Materials Database"}, "values": {"band_gap_eV": 0.0, "band_gap_with_spin_orbit_eV": 0.0}, "ground_state": {"method": "r²SCAN+rVV10", "program": "dft", "energy_above_hull_meV_per_atom": 113, "band_gap_eV": 0.0, "band_gap_with_spin_orbit_eV": 0.0, "magnetic_order": "none"}, "notes_on_the_results": {"notes": ["When HSE06 is made self-consistent with spin–orbit coupling, there is still no gap.", "The remaining notes are on the crystal's structure and ground state.", "Another structure of this formula, one from our own calculations in space group P2_1/m, lies 102 meV per atom below the crystal."]}, "run_times": {"this_property": ["HSE06 single point with band energies (4 atoms, 175 k-points, bands at 6 k-points): 12 s on 16 vCPUs (Intel Xeon).", "r²SCAN+SOC single point with band energies (4 atoms, 250 k-points, with a search for the band edges over many further k-points): 4 s on 16 vCPUs (AMD EPYC).", "HSE06+SOC single point with band energies (4 atoms, 175 k-points, bands at 2 k-points): 34 s on 16 vCPUs (AMD EPYC).", "r²SCAN single point, 2 runs (4 atoms): 5 s (90 k-points) and 19 s (1,944 k-points) on 4 vCPUs (Intel Xeon).", "r²SCAN single point with band energies (4 atoms, 432 k-points, bands at 213 k-points): 16 s on 4 vCPUs (Intel Xeon).", "Together these used 16 vCPU-minutes."]}}